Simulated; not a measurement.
{"step": "CCCC* → CCC* + C*", "face": "CoSi(100)", "about": "Part of a survey of atoms and small clusters of C, B, Si and P, some with N or O, which a precursor or co-reactant might leave in the thermal atomic layer deposition of CoSi on itself. The slab was cut from the crystal at rev-vdW-DF2's lattice (a = 4.419 Å), and is 7.5 Å thick, with its lowest 50% of atoms held and Co and Si outermost. In rev-vdW-DF2 it had the lowest surface energy, by only 1 to 3%, of 29 endings of 6 low-index faces that aren't polar, each in its smallest cell, at chemical potentials midway between those of the film's equilibria with its two neighbouring solids. In rev-vdW-DF2's tests of this slab with Cl, CO and an adatom, a finer k-mesh than the energies' moved an energy of adsorption by up to 0.008 eV (0.5%), a wider cell (where the site was the same) by 0.005 eV (0.3%), and more held layers by 0.01 eV (0.7%), where the percentages are of those energies' mean size. The clean slab has no moment in rev-vdW-DF2, but r²SCAN+rVV10 has a magnetic state that is 20 meV an atom lower, which isn't used.", "method": "Plane-wave PAW DFT in our DFT code. rev-vdW-DF2 made the structures and vibrations, from starts that learned potentials proposed, and r²SCAN+rVV10, optB88-vdW and RPBE are single points on those structures. optB88-vdW is close kin to rev-vdW-DF2, so their agreement shows little, and RPBE has no dispersion, so it binds large fragments too weakly. A star marks what is adsorbed. Each fragment is alone in its cell on a clean face, where a film that grows is crowded and rough. Energies are electronic, with no zero-point energy unless they say so. The slab is Co48Si48, with its lowest 48 atoms held, in a cell of 1.17 nm² by 22.5 Å, with a dipole correction. Its k-mesh is 2×2 shifted for structures and 3×3 for energies, which are extrapolated from a Gaussian smearing of 0.2 eV. Each energy had a search for lower electronic states. rev-vdW-DF2's also tested for a magnet, and the other methods have spin only where it found one. Wavenumbers are with the slab held still, so by the reduced mass the stretch of a bond to one of its atoms is too low, by up to about half where that atom is much the lighter. Reactants and products are each at their lowest found, and apart, from runs that aren't among those timed here. Atoms count as bonded within 1.22 times the sum of their covalent radii plus 0.1 Å, and hollows of different stacking aren't told apart.", "search": "The learned potential PET-MAD began 18 scans and 40 guesses with the bonds half made, and refined the lowest, which it also tried at 24 other places. Another learned potential climbed from 32 copies of the lowest tops. DFT tried 2 of the lowest paths, and a lower one may exist. Moves between sites and conformers are taken to be faster than the step. One calculator jumped between all these structures, which is the likely cause of any warning on its trajectory's energy.", "known_errors": ["Against 15 barriers of small molecules on Ru, Rh, Ir and NiAl, derived from measurements (three are those of functionals that match molecular beams, one of them RPBE), the mean absolute error was 0.41 eV (46% of the mean size) in rev-vdW-DF2, 0.50 (55%) in r²SCAN+rVV10, 0.35 (39%) in optB88-vdW and 0.16 (18%) in RPBE. On average rev-vdW-DF2 put the 7 from the gas 0.56 eV (77%) too low, the 5 splittings on the surface 0.29 eV (31%) too low and the 3 recombinations 0.28 eV (22%) too high. In rev-vdW-DF2, 29 differences between them of over 0.2 eV (0.87 on average) were 58% off, and 86% had the right sign. So rev-vdW-DF2 missed our pass mark (0.2 eV and 25%, with differences under 50% off and 85% right in sign). RPBE met it. Trends between faces are barely tested. No measured case had a halogen, a precursor or a large ligand, or was on Mo or a silicide.", "No measured case had B, Si, P, a bare cluster or a C–C scission, and the error in an energy of formation grows with each atom.", "A random 162 steps were searched again on PET-MAD alone, about three times as hard and from another seed. In rev-vdW-DF2 its top was over 0.1 eV lower (about 14% of a typical barrier) in 24, and that much higher in 11. Only 10 of the lower ones were converged saddles that lead to the products, and those were at most 0.5 eV lower.", "As a test of the program alone, VASP made r²SCAN+rVV10 single points on the same structures for 1099 steps of smaller fragments without spin. Its barriers differed from our DFT code's by a mean 0.004 eV (0.6% of their mean size), and by at most 0.03."], "outcome": "The top is a saddle that was converged on DFT's forces, with a negative curvature along its mode. DFT relaxations from its two sides gave the structures before and after it. Those could stop at 0.05 eV/Å, so either may be a shelf and no true minimum.", "top_above_the_reactants_eV": {"rev-vdW-DF2": 0.87, "r²SCAN+rVV10": 0.89, "optB88-vdW": 1.02, "RPBE": 1.29, "range": "0.42 eV, 41% of their mean size (0.15 eV without RPBE)"}, "reaction_energy_eV": {"rev-vdW-DF2": 0.33, "r²SCAN+rVV10": 0.21, "optB88-vdW": 0.42, "RPBE": 0.85, "range": "0.64 eV, 141% of their mean size (0.21 eV without RPBE)", "signs": "agree"}, "rates": {"about": "By transition-state theory, at kT/h over the highest in free energy of the top and the two sides, with no tunnelling, diffusion or count of equivalent paths. Where two fragments meet, a constant is per site, and is to be multiplied by both coverages. The adsorbate's atoms vibrate harmonically on a rigid slab, with imaginary modes and those under 50 cm⁻¹ raised to that, which understates the entropy of what is loosely bound.", "°C": [200, 300, 400], "forward": {"rev-vdW-DF2_zero_point_change_to_the_top_eV": -0.05, "rev-vdW-DF2_prefactor_over_the_top_at_300_°C_per_s": "1.3e+12", "log10_rate_constant_per_s": {"rev-vdW-DF2": [3.4, 4.9, 6.0], "r²SCAN+rVV10": [3.2, 4.7, 5.8], "optB88-vdW": [1.7, 3.5, 4.8], "RPBE": [-1.1, 1.2, 2.8], "range": [4.5, 3.7, 3.2], "range_without_RPBE": [1.7, 1.4, 1.2]}}, "backward": {"rev-vdW-DF2_zero_point_change_to_the_top_eV": -0.04, "rev-vdW-DF2_prefactor_over_the_top_at_300_°C_per_s": "6.2e+12", "log10_rate_constant_per_s": {"rev-vdW-DF2": [7.5, 8.4, 9.1], "r²SCAN+rVV10": [6.0, 7.2, 8.0], "optB88-vdW": [6.8, 7.9, 8.6], "RPBE": [8.5, 9.3, 9.9], "range": [2.5, 2.1, 1.9], "range_without_RPBE": [1.5, 1.2, 1.1]}}}, "in_rev-vdW-DF2": {"apart": {"CCCC*": "C to 1 Co and 1 Si (×2); C to 1 Co", "C*": "C to 3 Co and 2 Si", "CCC*": "C to 2 Co and 2 Si; C to 2 Co and 1 Si (×2)"}, "along_the_path": {"before": {"eV_against_the_top_on_the_structures_mesh": -0.17, "parting_C3–C4_Å": 1.57, "bonded": "C to 2 Co and 1 Si (×2); C to 2 Co and 2 Si; C to 3 Co and 2 Si"}, "top": {"eV_against_the_top_on_the_structures_mesh": 0.0, "parting_C3–C4_Å": 2.05, "bonded": "C to 2 Co and 1 Si (×2); C to 1 Co and 2 Si; C to 3 Co and 2 Si"}, "after": {"eV_against_the_top_on_the_structures_mesh": -0.18, "parting_C3–C4_Å": 2.71, "bonded": "C to 2 Co and 1 Si (×2); C to 1 Co and 2 Si; C to 3 Co and 2 Si"}}, "at_the_top": {"bonds_to_the_slab_Å": {"C1–Si(s)": [1.82], "C1–Co(s)": [2.0, 2.17], "C2–Co(s)": [2.02, 2.11], "C2–Si(s)": [2.23], "C3–Si(s)": [1.92, 2.12], "C3–Co(s)": [1.94], "C4–Co(s)": [1.89, 1.92, 2.02], "C4–Si(s)": [1.96, 2.01]}, "own_bonds_Å": {"C1–C2": 1.34, "C2–C3": 1.43}, "bader_charge_e": -3.5, "bader_charges_e": {"C1": -0.92, "C2": -0.37, "C3": -0.89, "C4": -1.32}, "work_function_eV": {"clean": 4.79, "with_it": 4.87}, "d_band_centre_of_the_bonded_atoms_when_clean_eV": -1.18, "largest_move_of_a_slab_atom_Å": 1.37, "wavenumbers_cm-1": "111i 285 370 370 428 450 490 522 554 589 1009 1521", "structure_Å": "C1 0.00 0.00 1.04; C2 1.26 0.45 0.93; C3 2.19 1.52 0.71; C4 1.06 2.93 -0.26; Co(s) 0.24 1.16 -0.78; Si(s) -1.53 -0.33 0.10; Co(s) 1.06 -1.31 -0.03; Si(s) 2.59 0.14 -0.84; Si(s) 2.49 3.38 1.09; Co(s) 3.99 1.71 0.00; Co(s) 1.23 3.34 -2.13; Si(s) -0.80 3.40 -0.66; Co(s) 0.96 4.81 -0.06"}}, "notes_on_the_results": {"doubts": ["C* moves an atom of the slab by 0.83 Å, so it doesn't simply lie on the face as that was cut.", "The top moves an atom of the slab by 1.37 Å, so it doesn't simply lie on the face as that was cut."]}, "run_times": ["a search for a fragment's poses with the learned potential PET-MAD (100 atoms): 419 s on 16 vCPUs (AMD EPYC).", "a search for a step's saddles with the learned potential PET-MAD (100 atoms): 534 s on 16 vCPUs (Intel Xeon).", "rev-vdW-DF2 search for a saddle and its ends in our DFT code, with the learned potential PET-MAD choosing the steps (100 atoms): 425 s on 16 vCPUs (AMD EPYC).", "rev-vdW-DF2 relaxation of a slab in our DFT code (96 atoms): 26 s on 16 vCPUs (AMD EPYC).", "rev-vdW-DF2 single point on a slab in our DFT code, with a search for lower electronic states, 3 runs (96 to 100 atoms): 20 to 1,333 s each on 16 vCPUs (AMD EPYC, Intel Xeon).", "r²SCAN+rVV10 single point on a slab in our DFT code, with a search for lower electronic states, 2 runs (96 to 100 atoms): 140 to 717 s each on 16 vCPUs (AMD EPYC, Intel Xeon).", "optB88-vdW single point on a slab in our DFT code, with a search for lower electronic states, 2 runs (96 to 100 atoms): 38 to 163 s each on 16 vCPUs (AMD EPYC, Intel Xeon).", "RPBE single point on a slab in our DFT code, with a search for lower electronic states, 2 runs (96 to 100 atoms): 33 to 45 s each on 16 vCPUs (AMD EPYC).", "searches for saddles and their ends with a learned potential, and not DFT (100 atoms): 25 s on one shared H100.", "rev-vdW-DF2 force constants of an adsorbate by finite differences in our DFT code (100 atoms): 533 s on 16 vCPUs (Intel Xeon)."]}